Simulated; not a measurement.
{"formula": "RaFeAtO6", "space_group": "P312", "property": "relaxed structure and formation energy", "method": {"name": "r²SCAN+U (U = 2.5 eV on Fe)", "program": "our DFT code", "known_error": "On oxides and halides with a U in our tests, it missed measured formation enthalpies by 0.03 eV per atom and volumes by 1% on average."}, "notes": ["DFT took every step of the relaxation. No distortion of lower symmetry was looked for, except any that an order of spins or orbitals brings, so the crystal may be unstable against one.", "The values with spin–orbit coupling rest on a further run, with no atom moved and the spins started along c. All the others leave it out. In our tests on six compounds, our DFT code and VASP differed by 0.01 eV per atom on average in the coupling's effect on the formation energy.", "The hull is built from a list of measured and predicted phases of these elements, in the same method. Most of those were relaxed by a learned potential and then loosely by DFT, which in a few left the potential's cell as it was.", "The energies of the metals with a U, and of O₂, F₂ and Cl₂, each have a shift that is fitted to measured formation enthalpies.", "Our list of phases has no other structure of this formula, so none was compared.", "Nearly all the compounds of At and Ra from which the hull is built are copies of like elements' compounds, so a missing competing phase is likelier than usual.", "Spin–orbit coupling, left out unless a result names it, is strong in At. In our r²SCAN tests it raised four astatides' formation energies by 0.2 eV per At atom, lowered KAtF₄'s by as much, and narrowed the astatides' gaps by up to 0.9 eV.", "Its gap is called direct or indirect in the zone of the magnetic cell, which is twice as large as the crystal's primitive cell and folds its bands.", "In our tests on oxides, the gap in r²SCAN with a U missed measured ones by 0.5 eV on average, and was about as often too wide as too narrow.", "r²SCAN+U can choose the wrong magnetic order, or give one to a crystal that really has none."], "structure": {"cell": {"a": 5.385, "c": 5.96}, "sites": [["Ra", "1a", 0, 0, 0], ["Fe", "1d", "1/3", "2/3", 0.5], ["At", "1f", "2/3", "1/3", 0.5], ["O", "6l", 0.3914, 0.0048, 0.6913]], "relaxed_in": "r²SCAN+U (U = 2.5 eV on Fe)", "before_relaxation": {"source": "a guess, made by putting other elements into another crystal's structure, with its cell estimated from like compounds, by learned potentials and a fit to DFT's volumes", "space_group": "P312", "cell": {"a": 5.369, "c": 5.771}, "sites": [["Ra", "1a", 0, 0, 0], ["Fe", "1d", "1/3", "2/3", 0.5], ["At", "1f", "2/3", "1/3", 0.5], ["O", "6l", 0.3889, 0.0113, 0.6851]]}}, "values": {"formation_energy_eV_per_atom": -1.385, "energy_above_hull_meV_per_atom": 40, "band_gap_eV": 0.9, "gap_is_direct": false, "least_direct_gap_eV": 0.92, "density_g_per_cm3": 6.52, "volume_Å3_per_atom": 16.63, "magnetic_order": "antiferromagnetic", "kind_of_order_is_decided_in_this_method": true, "net_moment_μB_per_formula_unit": 0.0, "formation_energy_with_spin_orbit_eV_per_atom": -1.302, "band_gap_with_spin_orbit_eV": 0.91, "dimensions_of_bonding": 3, "is_polar": false, "nearest_neighbours_Å": {"At–O": 2.0, "Fe–O": 2.04, "Ra–O": 2.79}, "neighbours": {"Ra": "6 O at 2.79 Å [RaO₆ octahedron, angles 81 to 99°]", "Fe": "6 O at 2.04 Å [FeO₆ octahedron, angles 78 to 100°]", "At": "6 O at 2.00 Å", "O": "1 At at 2.00 Å, 1 Fe at 2.04 Å (At–O–Fe 101°) and 1 Ra at 2.79 Å"}, "lowest_mixture_of_other_formulas": [{"formula": "RaAt2O6", "space_group": "C2/c", "share_of_atoms": 0.438, "formation_energy_eV_per_atom": -1.182, "structure_is_by_analogy": true}, {"formula": "RaFe4O7", "space_group": "P6_3/m", "share_of_atoms": 0.333, "formation_energy_eV_per_atom": -1.963, "structure_is_by_analogy": true}, {"formula": "Ra5At2O12", "space_group": "Pnma", "share_of_atoms": 0.132, "formation_energy_eV_per_atom": -1.925, "structure_is_by_analogy": true}, {"formula": "O2", "share_of_atoms": 0.097}], "energy_above_that_mixture_meV_per_atom": 40}, "notes_on_the_results": {"notes": ["Through its 6 O, Ra shares corners with 6 Fe and 6 At. Through its 6 O, Fe shares edges with 3 At, and corners with 6 Ra. Through its 6 O, At shares edges with 3 Fe, and corners with 6 Ra.", "The formation energy is relative to bcc Ra, Fe's fitted energy, solid At₂ (a calculated form, as the solid has never been made) and O₂'s fitted energy.", "The relaxed crystal is itself among the listed phases, one built by analogy with a form of BaFeIO₆.", "Astatine and radium have no stable isotopes, so this crystal is radioactive.", "Occupations of the d shells' natural orbitals, out of 1 for each spin, with U = 2.5 eV on Fe: Fe, majority 1.00 × 2, 0.99 × 3 and minority 0.26 × 2, 0.10 × 2, 0.06.", "Spin–orbit coupling changes the gap by at most a third, and on average narrows the direct gaps by under a third of the least one, so the bands are taken not to be inverted by it."]}, "run_times": {"relaxation_and_ground_state": ["Our DFT code, r²SCAN+U single point, 10 runs: from 24 s (9 atoms, 96 k-points, spin-polarised, light settings) to 3.8 min (9 atoms, 384 k-points, spin-polarised) on 4 vCPUs (Intel Xeon), summing to 17 min.", "Our DFT code, r²SCAN+U single point (18 atoms, 192 k-points, spin-polarised): 68 s on 16 vCPUs (Intel Xeon).", "Our DFT code, r²SCAN+U relaxation (9 atoms, 81 k-points, spin-polarised, 13 steps): 4.2 min on 4 vCPUs (Intel Xeon).", "Our DFT code, r²SCAN+U relaxation (9 atoms, 150 k-points, spin-polarised, 2 steps): 27 s on 16 vCPUs (Intel Xeon).", "Our DFT code, r²SCAN+U single point with band energies, 4 runs (18 atoms, spin-polarised): from 48 s (36 k-points, bands at 12 k-points) to 2.0 min (192 k-points, bands at 15 k-points) on 16 vCPUs (Intel Xeon), summing to 6.3 min.", "Our DFT code, r²SCAN+U+SOC single point with band energies, 2 runs (18 atoms, 36 k-points): 2.7 min (bands at 12 k-points) and 16 min (with a search for the band edges over many further k-points) on 16 vCPUs (Intel Xeon).", "Together these used 8.5 vCPU-hours."]}}